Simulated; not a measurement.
{"formula": "Mn4FeNi15", "space_group": "P4/mmm", "property": "plasma frequency and Fermi velocity", "method": {"name": "r²SCAN", "program": "The DFT code and BoltzTraP2 26.3.1", "known_error": "In our tests on 28 metals, its plasma frequencies missed the measured ones by 13% in the median and were mostly too high, most of all in the magnets Fe and FeSn, at 1.7 and 2.6 times the measured."}, "notes": ["The sums over the Fermi surface are at 300 K, without spin–orbit coupling. The plasma frequency is Drude's, unscreened. All electrons are taken to have one mean free path λ, which isn't calculated. Correlations that make electrons heavier are left out.", "These are the figures of the magnetic order that is given, and can change much with that order.", "The remaining notes are on the crystal's structure and ground state.", "r²SCAN can give a metal moments that are too large, or that the real one lacks, and can choose the wrong order."], "caution": "Some of these results are doubtful; see the notes after them.", "values": {"plasma_frequency_eV": 5.47, "rms_fermi_velocity_1e5_m_per_s": 5.48, "resistivity_times_mean_free_path_1e-16_ohm_m2": 10.8, "lowest_plasma_frequency_eV": 5.38, "highest_plasma_frequency_eV": 5.51, "resistivity_times_mean_free_path_along_best_axis_1e-16_ohm_m2": 10.2, "resistivity_times_mean_free_path_along_worst_axis_1e-16_ohm_m2": 12.1, "spin_polarisation_of_current_percent": 62}, "structure": {"cell": {"a": 3.542, "c": 17.703}, "sites": [["Mn", "2g", 0, 0, 0.1992], ["Mn", "2g", 0, 0, 0.3996], ["Fe", "1a", 0, 0, 0], ["Ni", "1c", 0.5, 0.5, 0], ["Ni", "2e", 0, 0.5, 0.5], ["Ni", "2h", 0.5, 0.5, 0.1981], ["Ni", "2h", 0.5, 0.5, 0.3994], ["Ni", "4i", 0, 0.5, 0.0973], ["Ni", "4i", 0, 0.5, 0.299]], "relaxed_in": "r²SCAN", "starting_structure": "a calculated one from the Alexandria database"}, "ground_state": {"method": "r²SCAN", "program": "dft", "energy_above_hull_meV_per_atom": 0, "magnetic_order": "ferromagnetic"}, "notes_on_the_results": {"notes": ["The plasma frequency is 5.51 eV in the ab plane and 5.38 along c, with a root mean square of 5.47.", "The resistivity times λ is 10.2 × 10⁻¹⁶ Ω m² in the ab plane and 12.1 along c, with a harmonic mean of 10.8.", "The mean plasma frequency is 4.92 eV for the majority spin and 2.37 eV for the minority spin, which add in squares. In these sums the two spins have 0.15 and 0.27 states per eV and atom, with root-mean-square velocities of 8.20 and 2.98 × 10⁵ m/s. With one relaxation time, the current's spin polarisation is 62%, in favour of the majority spin.", "A check of the slopes at some points suggests that the interpolation makes the plasma frequency about 3% too low."]}, "run_times": {"this_property": ["r²SCAN single point with band energies, 105 runs (20 atoms, 1,014 k-points, spin-polarised): from 42 s (bands at 45 k-points) to 3.9 min (bands at 196 k-points) on 16 vCPUs, summing to 2.7 h.", "BoltzTraP2, band interpolation and Boltzmann transport, 5 runs (20 atoms): from 17 s (32 bands, 112 irreducible k-points) to 42 s (32 bands, 1,520 irreducible k-points) on 4 vCPUs, summing to 2.3 min.", "BoltzTraP2, band interpolation and Boltzmann transport, 2 runs (20 atoms, 32 bands): 93 s (4,023 irreducible k-points) and 13 min (11,024 irreducible k-points) on 32 vCPUs (AMD EPYC).", "Together these used 51 vCPU-hours."]}}